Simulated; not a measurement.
{"what": "the Ge 2p and O 1s XPS lines at a defect", "defect": "a vacancy of O", "place": "0.8 Å into the Ge from interface 2, Ge(001) under GeO₂", "stack": "GeO₂ on Ge(001)", "series": ["XPS lines: the O vacancy in a stack of GeO₂ on Ge(001), by its depth at interface 2, Ge(001) under GeO₂"], "model": "The clean cell has 193 atoms and is 11.4 × 11.4 Å in the plane. It repeats 18 Å of Ge and 11 Å of amorphous GeO₂, with no vacuum. In the plane the Ge has r²SCAN's lattice constant (a = 5.677 Å). The film is one small, fully bonded network of about 3.6 g/cm³, which stands in for the glass. The channel's atoms with one, two and three bonds to O number 4, 4 and 0 at interface 1, and 1, 4 and 3 at interface 2. The cell is one of 48 networks that were annealed by switching bonds under a model of springs, with six H atoms on chosen sorts of site. The learned potential PET-MAD relaxed the lowest, and r²SCAN chose among eight for a low energy, a clean gap, a small field in the channel and a usual density. The cell was aged until 47 anneals and pushes with PET-MAD proposed nothing that r²SCAN put 0.01 eV lower. r²SCAN then relaxed its atoms and its period. A real interface has many local structures, and this is only one.", "method": "XPS binding energies by ΔSCF in VASP 6.6.1, with plane waves to 420 eV and PAW potentials, in the screened hybrid HSE06, the meta-GGA r²SCAN and the GGA PBEsol, each self-consistent. A binding energy is the total energy with one core electron taken from one atom, less the ground state's, with the atoms held. The valence electrons relax about the hole. The hole is spherical and has no spin, and the other core electrons are frozen, so there are no multiplets, spin–orbit splittings, satellites or widths. The structures were relaxed beforehand in our DFT code's HSE06. The runs have the one k-point (¼, ¼, ¼). The electron leaves the cell, and the hole's periodic images are removed by this study's own solution of Komsa and Pasquarello's model, with the layers' calculated optical permittivities. That leaves a lone hole at its nearest interface, with the thick layer on each side going on for ever, and with any layer of under 8.5 Å between them as it is. No layer has free carriers. The defect has the lowest form that a search found near its site, from starts that were built by rule or proposed by learned potentials. It's named as it was built, and its bonds show what it became. Only a few of the added and near atoms have a hole. Most near ones were picked for a bond to an added atom or for the largest change of their potential in our DFT code, so they aren't typical. Each charge has the spin that a search for lower electronic states found in our DFT code, and keeps it with the hole. Of the charges that stayed at the defect, those given are up to three that HSE06 has lowest as the Fermi level crosses the gap of Ge, with the one at its top, and the neutral one of a bare O vacancy. None under −4 was tried, and those over +4 only for some impurities and added protons. The defect's own images are removed by that model too, with static permittivities, and its cell is lined up with the clean stack at the far atoms. The PAW files are Ge_d_GW, H and O. VASP's warning from BRMIX comes once, as a charged cell's run starts from neutral atoms' densities, and is harmless there. Where mixing didn't settle, a run went on by direct minimisation, and any error from FEXCP is that first try's.", "known_errors": "Against measurements, this study's HSE06 values (r²SCAN's at metals) were off on average by 0.32 eV (28.4%) in 55 shifts of atoms at interfaces or defects (with the right sign in 50 of the 51 of 0.3 eV or more), 0.33 eV (12.1%) in 16 shifts between layers (with the right sign in 16 of the 16 of 0.3 eV or more) and 0.42 eV (42% of a typical shift of 1 eV) in 38 lines counted from another element's or from a metal's Fermi level. Our marks are 25% with nine right signs in ten for each of the first two groups, and 0.5 eV for the third. By those, the first misses. Without GeO₂'s values, whose miss led us to change Ge's PAW file, the first group was 0.29 eV (26.6%) off, and the first misses. 49 more measured values have no calculated one. A measured peak's assignment to a bonding is itself often inferred, and some were measured on another shell, as Ga's and Ge's 3d. Of the shifts in the first two groups, Ge's 5 were 0.70 eV (39%) off, too small; O's 12 were 0.50 eV (32.1%) off. As a test of the frozen core, HSE06's shifts between gas molecules were set against all-electron ΔSCF in PySCF: Ge 2p was, on average over 4 shifts, 0.04 eV (1%) too large; O 1s was, on average over 15 shifts, 0.02 eV (1%) off. In r²SCAN, a cell of twice the area moved six shifts in three clean stacks by up to 0.04 eV (4% of a shift of 1 eV), and a 4 × 4 mesh of k-points by up to 0.01. A shift between two layers includes this model's interface dipole. Its error can only be judged from the band offsets, which have the functional's own error too. In our DFT code's HSE06 its barrier for holes from Ge into amorphous GeO₂, as a mean over its interfaces, is 0.64 eV (16%) under the median of 3 laboratories' measurements, which span 0.9 eV. Over this study's defects the size checks average 0.02, 0.03 and 0.07 eV at charges 0, ±1 and ±2 (about 9, 3 and 6% of the initial-state changes), though far-reaching forms have none. At ±3 and ±4, where few have one, the correction for the defect's images averages 0.4 eV (25%). No higher charge has one, so those are the least sure. ", "notes": ["A hole and its periodic images can pull an empty level under the filled ones, and the lowest state then has electrons in that level, which sudden photoemission need not put there. Where that happened or was likely, or the run didn't settle, the value is instead that of the state which direct minimisation reaches from the ground state's orbitals, with no empty bands, of which VASP warns. That is so in HSE06 and r²SCAN for Ge125 in the clean stack, and in PBEsol for Ge124 in the clean stack and O166 in the clean stack.", "No value is given where the hole pulls an empty level under the filled ones, and draws electrons into it, which sudden photoemission need not do. That is so in PBEsol for Ge125 in the clean stack."], "conventions": "A shift is positive where the binding energy is higher, and counts from a layer's mean line in the clean stack: Ge 2p from that of the Ge and O 1s from that of the amorphous GeO₂. A mean line is that of the layer's regular inner atoms, with their mean initial state and the mean screening of up to three of them. A shift's initial-state part is that of the core's Kohn–Sham level in the ground state, and its final-state part is the rest, which comes from how the hole is screened. Each binding energy is calculated as a difference from the same line in a gas, and put on an absolute scale by the measured O 1s at 539.9 eV in H₂O (as given in Huang, J. Chem. Theory Comput., 20, 7990, 2024). A shift uses no measured value. The valence edge of Ge is its bulk's, at the layer's middle in the clean stack, in each functional's own bands, and a crystal's includes spin–orbit coupling. Its distance from this cell's last filled level is our DFT code's, with r²SCAN's for PBEsol. A measurement from the Fermi level is higher by that level's height over the edge. An IAO charge is an atom's charge in our DFT code's intrinsic atomic orbitals, in HSE06, without the hole. Atoms keep their numbers in the clean stack. A depth counts from the plane that divides two layers, which an interface's own atoms can lie on either side of. Both interfaces are Ge(001) under GeO₂. Added atoms follow the last. A change is an atom's binding energy with the defect, less its own in the clean stack. Places in Å count from the defect's centre, with z across the layers. A size check is what a cell of twice the area, relaxed again, would add to a line's initial-state part, going by the potential at that atom in our DFT code's HSE06. The values don't include it.", "mean_lines_of_the_clean_stack": [{"line": "Ge 2p", "layer": "Ge", "inner_atoms": 65, "of_which_a_hole_counts_in_the_mean": 1, "shift_eV": "the zero", "Ge 2p binding energy from the valence edge of Ge, less that of gaseous GeH₄ from the vacuum, eV": {"HSE06": -7.53, "r²SCAN": -7.45, "PBEsol": -7.22}, "standard_deviation_of_their_initial_state_shifts_in_PBEsol_eV": 0.04, "slope_of_the_layer's_initial_state_shifts_along_z_in_PBEsol_eV_per_nm": -0.03, "part of the line that is screening by the other layers, in the continuum model, eV": 0.02}, {"line": "Ge 2p", "layer": "amorphous GeO₂", "inner_atoms": 11, "of_which_a_hole_counts_in_the_mean": 3, "shift_eV": {"HSE06": 2.38, "r²SCAN": 2.33, "PBEsol": 2.14}, "Ge 2p binding energy from the valence edge of Ge, less that of gaseous GeH₄ from the vacuum, eV": {"HSE06": -5.15, "r²SCAN": -5.12, "PBEsol": -5.09}, "standard_deviation_of_their_initial_state_shifts_in_PBEsol_eV": 0.16, "slope_of_the_layer's_initial_state_shifts_along_z_in_PBEsol_eV_per_nm": -0.06, "part of the line that is screening by the other layers, in the continuum model, eV": -0.22}, {"line": "O 1s", "layer": "amorphous GeO₂", "inner_atoms": 24, "of_which_a_hole_counts_in_the_mean": 3, "shift_eV": "the zero", "O 1s binding energy from the valence edge of Ge, eV": {"HSE06": 531.34, "r²SCAN": 531.52, "PBEsol": 531.73}, "standard_deviation_of_their_initial_state_shifts_in_PBEsol_eV": 0.15, "slope_of_the_layer's_initial_state_shifts_along_z_in_PBEsol_eV_per_nm": -0.06, "part of the line that is screening by the other layers, in the continuum model, eV": -0.24}], "the_same_atoms_in_the_clean_stack": [{"atom": "Ge1", "place": "1.5 Å into the Ge from interface 2", "bonds_angstrom": {"O179": 1.755, "O161": 1.779, "Ge10": 2.47, "Ge9": 2.475}, "iao_charge": 0.93, "Ge 2p shift, eV": {"HSE06": 0.84, "r²SCAN": 0.82, "PBEsol": 0.7}, "parts_of_PBEsol's_shift_eV": {"initial_state": 0.1, "final_state": 0.6}}, {"atom": "Ge2", "place": "1.5 Å into the Ge from interface 2", "bonds_angstrom": {"O184": 1.767, "O161": 1.774, "Ge12": 2.424, "Ge13": 2.437}, "iao_charge": 0.93, "Ge 2p shift, eV": {"HSE06": 0.81, "r²SCAN": 0.79, "PBEsol": 0.68}, "parts_of_PBEsol's_shift_eV": {"initial_state": 0.06, "final_state": 0.62}}, {"atom": "O179", "place": "0.1 Å into the amorphous GeO₂ from interface 2", "bonds_angstrom": {"Ge120": 1.744, "Ge1": 1.755}, "bond_angles_degrees": [128], "iao_charge": -0.83, "O 1s shift, eV": {"HSE06": -0.73, "r²SCAN": -0.72, "PBEsol": -0.7}, "parts_of_PBEsol's_shift_eV": {"initial_state": -0.11, "final_state": -0.59}}], "with_the_defect": [{"charge": "0", "net_spin_moment_mu_B": 0, "Fermi levels at which our DFT code's HSE06 has it lowest of the charges that stayed at the defect, in eV over the valence edge of Ge where that layer comes nearest, in a gap of 0.67 eV": [0.0, 0.67], "place": "0.9 Å into the Ge from interface 2", "new_bonds_angstrom": {"Ge1–Ge2": 2.67}, "atoms_with_a_hole": [{"atom": "Ge1", "which": "1.4 Å from the defect's centre", "place": "1.4 Å into the Ge from interface 2", "bonds_angstrom": {"O179": 1.765, "Ge10": 2.519, "Ge9": 2.52, "Ge2": 2.673}, "iao_charge": 0.5, "Ge 2p shift, eV": {"HSE06": 0.53, "r²SCAN": 0.49, "PBEsol": 0.41}, "parts_of_PBEsol's_shift_eV": {"initial_state": 0.19, "final_state": 0.22}, "change_eV": {"HSE06": -0.31, "r²SCAN": -0.33, "PBEsol": -0.29}, "parts_of_PBEsol's_change_eV": {"initial_state": 0.09, "final_state": -0.38}, "size_check_eV": -0.01}, {"atom": "Ge2", "which": "1.6 Å from the defect's centre", "place": "1.5 Å into the Ge from interface 2", "bonds_angstrom": {"O184": 1.795, "Ge12": 2.439, "Ge13": 2.447, "Ge1": 2.673}, "iao_charge": 0.48, "Ge 2p shift, eV": {"HSE06": 0.49, "r²SCAN": 0.45, "PBEsol": 0.36}, "parts_of_PBEsol's_shift_eV": {"initial_state": 0.16, "final_state": 0.2}, "change_eV": {"HSE06": -0.32, "r²SCAN": -0.35, "PBEsol": -0.33}, "parts_of_PBEsol's_change_eV": {"initial_state": 0.1, "final_state": -0.43}, "size_check_eV": -0.01}, {"atom": "O179", "which": "2.2 Å from the defect's centre", "place": "0.2 Å into the amorphous GeO₂ from interface 2", "bonds_angstrom": {"Ge120": 1.741, "Ge1": 1.765}, "bond_angles_degrees": [135], "iao_charge": -0.82, "O 1s shift, eV": {"HSE06": -0.74, "r²SCAN": -0.73, "PBEsol": -0.71}, "parts_of_PBEsol's_shift_eV": {"initial_state": 0.04, "final_state": -0.75}, "change_eV": {"HSE06": -0.01, "r²SCAN": -0.01, "PBEsol": -0.01}, "parts_of_PBEsol's_change_eV": {"initial_state": 0.15, "final_state": -0.16}, "size_check_eV": -0.01}], "near_atoms_angstrom": {"Ge1": [-0.89, -0.88, 0.59], "Ge2": [0.97, 1.04, 0.68], "O179": [-1.48, -1.25, -1.03], "O184": [1.73, 1.88, -0.7], "Ge120": [-0.86, -2.12, -2.41], "Ge13": [2.72, -0.07, 1.99], "Ge12": [-0.22, 2.78, 1.91], "Ge9": [-2.9, -0.07, 1.87], "Ge10": [-0.12, -2.94, 1.81], "O154": [2.63, -2.28, -0.3], "O171": [0.58, -3.04, -2.02], "O180": [-0.59, -0.9, -3.62], "Ge18": [1.32, -1.6, 3.34], "Ge17": [-1.63, 1.38, 3.38], "Ge123": [2.33, -2.93, -1.89], "H101": [-3.39, 2.62, 0.15], "Ge5": [4.03, -1.49, 0.48]}, "PBEsol's initial-state changes of the near atoms' lines, with no hole, eV": {"Ge1 2p": 0.09, "Ge2 2p": 0.1, "O179 1s": 0.15, "O184 1s": 0.1, "Ge120 2p": 0.09, "Ge13 2p": 0.01, "Ge12 2p": 0.02, "Ge9 2p": -0.02, "Ge10 2p": 0.03, "O154 1s": 0.07, "O171 1s": 0.1, "O180 1s": 0.06, "Ge18 2p": -0.04, "Ge17 2p": -0.06, "Ge123 2p": 0.05, "Ge5 2p": 0.01}}], "agreement_of_the_functionals_on_the_changes": {"margin": 0.1, "all methods": {"on_each_atom's_sign": {"agree": 2, "disagree": 0, "too_close_to_tell": 1}, "on_each_pair's_order": {"agree": 2, "disagree": 0, "too_close_to_tell": 1}}, "r²SCAN against HSE06": {"on_each_atom's_sign": {"agree": 2, "disagree": 0, "too_close_to_tell": 1}, "on_each_pair's_order": {"agree": 2, "disagree": 0, "too_close_to_tell": 1}, "mean_difference": -0.0167, "mean_absolute_difference_as_percent_of_the_mean_size": 7.8, "mean_absolute_difference_in_changes_between_atoms_as_percent_of_their_mean_size": 9.7}, "PBEsol against HSE06": {"on_each_atom's_sign": {"agree": 2, "disagree": 0, "too_close_to_tell": 1}, "on_each_pair's_order": {"agree": 2, "disagree": 0, "too_close_to_tell": 1}, "mean_difference": 0.00333, "mean_absolute_difference_as_percent_of_the_mean_size": 4.7, "mean_absolute_difference_in_changes_between_atoms_as_percent_of_their_mean_size": 9.7}}, "median minutes for one hole on 32 CPUs, with each functional starting from the last one's orbitals": {"PBEsol": 7.2, "r²SCAN": 9.6, "HSE06": 63.5}, "run_times": ["single points of the ground state in VASP, in PBEsol, then r²SCAN, then HSE06, 2 runs (192 to 193 atoms): 5,054 to 6,441 s each on 32 vCPUs (AMD EPYC).", "single points with a core hole in VASP, in PBEsol, then r²SCAN, then HSE06, 13 runs (192 to 193 atoms): 3,361 to 19,117 s each on 32 vCPUs (AMD EPYC, Intel Xeon).", "single points in VASP, with no result as it passed its time limit: 43,204 s on 32 vCPUs (AMD EPYC).", "single points with a core hole and no empty bands in VASP, from PBEsol's ground state, in PBEsol, then r²SCAN, then HSE06, 2 runs (193 atoms): 17,667 to 20,409 s each on 32 vCPUs (AMD EPYC).", "single points with a core hole and no empty bands in VASP, from PBEsol's ground state, in PBEsol, 2 runs (193 atoms): 688 to 823 s each on 32 vCPUs (AMD EPYC)."]}